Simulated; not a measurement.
{"formula": "CaNpO2(SeO3)2", "space_group": "P-1", "property": "electric field gradients and quadrupole couplings", "method": {"name": "r²SCAN+U (U = 1 eV on Np)", "program": "dft", "known_error": "In our tests on 74 crystals, none a known magnet or with a U, 83 quadrupole couplings lay typically 10% from the measured ones, but small ones can be far off, and in four salts with nearly degenerate d orbitals Fe's Mössbauer splittings were mostly 1.6 to 3 times too large."}, "notes": ["The gradients are for atoms at rest. Vzz is the tensor's principal value of largest size. A coupling is the size of eQVzz/h, for the isotope's tabulated quadrupole moment Q (Stone, IAEA, INDC(NDS)-0833, 2021). A site's number counts its element's sites in the structure's order.", "Spin–orbit coupling is left out, which can move the gradients at and beside Np. In our tests it moved some heavy elements' by next to nothing, and Bi's in Bi₂Se₃ by over half.", "The gradients are those of the magnetic state, whose order, uneven filling of the orbitals or slight distortion can give a site a gradient or an asymmetry that the structure's symmetry forbids. Where it makes a site's atoms differ, the largest is given. An NQR line leaves out the hyperfine field of that order, which would split it.", "The remaining notes are on the crystal's structure and ground state.", "The ground state's moments on neptunium are the spins alone, without the orbital moments that spin–orbit coupling brings. The real moments on neptunium, and their order, may be quite different, or they may vanish.", "With spin–orbit coupling a gap in r²SCAN+U is usually too narrow, so it needn't be nearer the real one than the gap without.", "r²SCAN+U can choose the wrong magnetic order, or give one to a crystal that really has none."], "caution": "Some of these results are doubtful; see the notes after them.", "structure": {"cell": {"a": 5.565, "b": 6.666, "c": 11.035, "alpha": 103.41, "beta": 93.55, "gamma": 110.96}, "sites": [["Ca", "2i", 0.1691, 0.248, 0.4368], ["Np", "2i", 0.3327, 0.7345, 0.8315], ["Se", "2i", 0.1872, 0.1865, 0.8738], ["Se", "2i", 0.2381, 0.7057, 0.3519], ["O", "2i", 0.0577, 0.6453, 0.9052], ["O", "2i", 0.0571, 0.5181, 0.649], ["O", "2i", 0.1783, 0.904, 0.4552], ["O", "2i", 0.1713, 0.9782, 0.7464], ["O", "2i", 0.3927, 0.4169, 0.8386], ["O", "2i", 0.3942, 0.181, 0.2483], ["O", "2i", 0.3922, 0.1284, 0.9704], ["O", "2i", 0.4282, 0.6245, 0.4361]], "relaxed_in": "r²SCAN+U (U = 1 eV on Np)", "starting_structure": "a guess, made by putting other elements into another crystal's structure, and relaxing or resizing it with learned potentials"}, "values": {"sites": {"Ca": {"Vzz_1e21_V_per_m2": 2.62, "asymmetry": 0.89, "isotope": "43Ca", "quadrupole_coupling_size_MHz": 2.58, "highest_NQR_line_MHz": 0.507}, "Np": {"Vzz_1e21_V_per_m2": null}, "Se1": {"Vzz_1e21_V_per_m2": -34.7, "asymmetry": 0.13}, "Se2": {"Vzz_1e21_V_per_m2": -36.1, "asymmetry": 0.33}, "O1": {"Vzz_1e21_V_per_m2": 2.51, "asymmetry": 0.27, "Vzz_axis": "towards a neighbouring Np", "isotope": "17O", "quadrupole_coupling_size_MHz": 1.55, "highest_NQR_line_MHz": 0.459}, "O2": {"Vzz_1e21_V_per_m2": 11.8, "asymmetry": 0.08, "Vzz_axis": "towards a neighbouring Se", "isotope": "17O", "quadrupole_coupling_size_MHz": 7.29, "highest_NQR_line_MHz": 2.19}, "O3": {"Vzz_1e21_V_per_m2": 13.1, "asymmetry": 0.1, "Vzz_axis": "towards a neighbouring Se", "isotope": "17O", "quadrupole_coupling_size_MHz": 8.13, "highest_NQR_line_MHz": 2.43}, "O4": {"Vzz_1e21_V_per_m2": 13.1, "asymmetry": 0.37, "Vzz_axis": "towards a neighbouring Se", "isotope": "17O", "quadrupole_coupling_size_MHz": 8.1, "highest_NQR_line_MHz": 2.37}, "O5": {"Vzz_1e21_V_per_m2": 12.6, "asymmetry": 0.2, "Vzz_axis": "towards a neighbouring Se", "isotope": "17O", "quadrupole_coupling_size_MHz": 7.77, "highest_NQR_line_MHz": 2.31}, "O6": {"Vzz_1e21_V_per_m2": 3.23, "asymmetry": 0.05, "Vzz_axis": "towards a neighbouring Np", "isotope": "17O", "quadrupole_coupling_size_MHz": 2.0, "highest_NQR_line_MHz": 0.6}, "O7": {"Vzz_1e21_V_per_m2": 13.7, "asymmetry": 0.36, "Vzz_axis": "towards a neighbouring Se", "isotope": "17O", "quadrupole_coupling_size_MHz": 8.47, "highest_NQR_line_MHz": 2.48}, "O8": {"Vzz_1e21_V_per_m2": 13.9, "asymmetry": 0.19, "Vzz_axis": "towards a neighbouring Se", "isotope": "17O", "quadrupole_coupling_size_MHz": 8.58, "highest_NQR_line_MHz": 2.55}}}, "ground_state": {"method": "r²SCAN+U", "program": "dft", "energy_above_hull_meV_per_atom": 0, "magnetic_order": "antiferromagnetic", "kind_of_order_is_decided_in_this_method": false}, "notes_on_the_results": {"notes": ["In 10²¹ V/m², Vzz comes out as +103 (asymmetry 0.19) at Np. That isn't given as a value, since the f shell may be partly filled, and this calculation can't be relied on for which of its orbitals are filled.", "By Löwdin's projections, O3's p orbital along the axis of Vzz holds 1.41 electrons, and the two across it 1.78 each on average; O7's p orbital along the axis of Vzz holds 1.39 electrons, and the two across it 1.76 each on average; O8's p orbital along the axis of Vzz holds 1.40 electrons, and the two across it 1.79 each on average. These counts move charge from anions to cations, so they compare only between sites with like neighbours, and to about 0.03 electron. In our tests such counts followed large changes of a gradient, but not always those of about 10%.", "Where the asymmetry is near 1, Vzz's sign and axis say little.", "The remaining notes are on the crystal's structure and ground state.", "The magnetic order is undecided, since the lowest states are too close to rank with confidence.", "The gap depends on the order: in r²SCAN+U and on the same k-points, another state, with a net moment of 1.0 μB per formula unit, has a gap that is 0.08 eV narrower.", "The electrons with a U may settle in several states, and this is the lowest that a search found in this cell."]}, "run_times": {"this_property": ["r²SCAN+U single point with electric field gradients (24 atoms, 120 k-points, spin-polarised): 4.0 min on 16 vCPUs (Intel Xeon).", "r²SCAN+U single point (24 atoms, 120 k-points, spin-polarised): 5.8 min on 16 vCPUs (Intel Xeon).", "Together these used 2.6 vCPU-hours."]}}